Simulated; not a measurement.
{"formula": "Ba4TeSeS2", "space_group": "P2/m", "property": "effective masses", "method": {"name": "r²SCAN+rVV10 without spin–orbit coupling or phonons, as the bare bands' conductivity masses, averaged over each edge's carriers at 300 K", "program": "The DFT code and BoltzTraP2 26.3.1", "known_error": "In our tests against HSE06 with spin–orbit coupling, r²SCAN's mean masses were 8% off for the electrons of 12 semiconductors and 13% off for the holes of nine, which were mostly too light."}, "notes": ["A carrier's mass is the harmonic mean over directions.", "The distance to the next band is the least at one k-point, among the states within 0.1 eV of the edge.", "Spin–orbit coupling on its heavy atoms can change the masses markedly.", "Coordinates of k are in the reciprocal axes of the conventional cell.", "The remaining notes are on the crystal's structure and ground state.", "The gap in r²SCAN+rVV10 is typically 20 to 30% too narrow, by our tests.", "With spin–orbit coupling a gap in r²SCAN+rVV10 is usually too narrow, so it needn't be nearer the real one than the gap without."], "structure": {"cell": {"a": 8.081, "b": 4.663, "c": 8.099, "beta": 109.42}, "sites": [["Ba", "2m", 0.2521, 0, 0.7372], ["Ba", "2n", 0.2626, 0.5, 0.2683], ["Te", "1a", 0, 0, 0], ["Se", "1e", 0.5, 0.5, 0], ["S", "1f", 0, 0.5, 0.5], ["S", "1g", 0.5, 0, 0.5]], "relaxed_in": "r²SCAN+rVV10", "starting_structure": "a calculated one from the Alexandria database"}, "values": {"electron_mass_mₑ": 0.44, "electron_masses_by_direction_mₑ": {"along b": 0.43, "at 2° from the normal to the bc plane": 0.44, "at 2° from c": 0.45}, "electron_density_of_states_mass_mₑ": 0.92, "effective_density_of_conduction_states_at_300_K_per_cm3": 2.2e+19, "conduction_bottom_at": "zone-boundary point k = (0.5, 0.5, −0.5)", "distance_to_the_next_conduction_band_eV": 0.01, "hole_mass_mₑ": 0.8, "hole_masses_by_direction_mₑ": {"along b": 0.44, "at 3° from [101]": 0.9, "at 2° from [10−1]": 2.6}, "hole_density_of_states_mass_mₑ": 0.99, "effective_density_of_valence_states_at_300_K_per_cm3": 2.5e+19, "valence_top_at": "Γ", "distance_to_the_next_valence_band_eV": 0.03}, "ground_state": {"method": "r²SCAN+rVV10", "program": "dft", "energy_above_hull_meV_per_atom": 29, "magnetic_order": "none"}, "notes_on_the_results": {"notes": ["The conduction band comes within 0.02 eV of its bottom at Γ too."]}, "run_times": {"this_property": ["r²SCAN+rVV10 single point with band energies, 6 runs (8 atoms, 32 k-points): from 7 s (bands at 63 k-points) to 12 s (bands at 320 k-points) on 16 vCPUs (AMD EPYC), summing to 60 s.", "BoltzTraP2, band interpolation and Boltzmann transport (8 atoms, 7 bands, 654 irreducible k-points): 33 s on 4 vCPUs (AMD EPYC).", "Together these used 18 vCPU-minutes."]}}